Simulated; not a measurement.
{"formula": "Sr2ScPt7P3", "space_group": "I-4m2", "property": "orbital make-up of the electronic states", "method": {"name": "r²SCAN, with Löwdin's projections of the states", "program": "our DFT code", "known_error": "In our tests on 61 crystals, our DFT code and VASP agreed within 0.05 eV on a centre and 1 point on a share nine times in ten, but another choice of orbitals often changes a share by 10 to 60% of itself, and typically moves a centre by 0.1 eV, or by 0.3 for an early metal's d and 0.7 for a metal's p."}, "notes": ["Our DFT code projects the states on free atoms' orbitals, made orthogonal by Löwdin's method, and our own script averages over energy, so counts and shares are approximate.", "A shell's centre is the mean energy of the middle 80% of its filled states, over all its element's atoms, and its marks are the means around their 10% and 90% points. Its count includes its share of the bonds, so a formally empty shell has one too.", "Energies are from the Fermi level, and states are counted down to −12 eV, or −17 for Sc 3d and P 3p. A shell may have gaps between its marks, so its centre is a mean and needn't be a level. Weight in a distant band can pull a mark far out, and the centre too.", "Densities of states are of both spins, and are converged to about 5%, except beside narrow peaks and in dips. Those at the Fermi level are averaged over about 0.1 eV, so beside a steep edge they take in its tail.", "The rest of the states lies in shells that aren't named, such as most elements' outer s, or in no orbital, as between the atoms. Most metals' empty p shells aren't projected on, so their neighbours' counts and shares take in part of that weight.", "The empty d shell of Sr is projected on for the shares, and not for the counts.", "The d shells of Sr and Sc are wide enough to take in part of the neighbours' states, so their weight in the filled states and at the Fermi level can be too high.", "These states are calculated without spin–orbit coupling, which would split Pt 5d."], "values": {"filled_shells": {"Sc 3d": {"electrons_per_atom": 1.8, "centre_eV": -3.38, "lower_mark_eV": -6.0, "upper_mark_eV": -1.0}, "Pt 5d": {"electrons_per_atom": 9.0, "centre_eV": -3.73, "lower_mark_eV": -6.0, "upper_mark_eV": -1.8}, "P 3p": {"electrons_per_atom": 3.8, "centre_eV": -4.6, "lower_mark_eV": -7.1, "upper_mark_eV": -0.8}}, "states_at_the_fermi_level_per_eV_per_atom": 0.3, "mean_states_per_eV_per_atom_in_ranges_from_the_fermi_level": {"−1.5 to 0 eV": 0.43, "−0.3 to 0 eV": 0.33, "0 to 0.3 eV": 0.32, "0 to 1.5 eV": 0.32}, "shares_at_the_fermi_level_percent": {"Pt 5d": 53, "P 3p": 23, "Sr 4d": 8, "Sc 3d": 3, "the rest": 13}, "states_at_the_fermi_level_per_eV_per_atom_of_its_element": {"Sr 4d": 0.16, "Sc 3d": 0.12, "Pt 5d": 0.3, "P 3p": 0.3}}, "structure": {"cell": {"a": 4.108, "c": 27.289}, "sites": [["Sr", "4e", 0, 0, 0.1661], ["Sc", "2a", 0, 0, 0], ["Pt", "2b", 0, 0, 0.5], ["Pt", "4e", 0, 0, 0.293], ["Pt", "4f", 0, 0.5, 0.0712], ["Pt", "4f", 0, 0.5, 0.5726], ["P", "2c", 0, 0.5, 0.25], ["P", "4e", 0, 0, 0.3793]], "relaxed_in": "r²SCAN", "starting_structure": "a calculated one, made by putting other elements into a structure from the Materials Project or the Crystallography Open Database and relaxing it with the learned potential PET-OMat"}, "ground_state": {"method": "r²SCAN", "program": "our DFT code", "energy_above_hull_meV_per_atom": 0, "magnetic_order": "none"}, "notes_on_the_results": {"notes": ["Within 1.5 eV of the Fermi level the density of states, per eV and atom and averaged over about 0.1 eV, is highest (0.69) at −1.10 eV. Within 1.5 eV of the Fermi level it is lowest (0.26) at +0.45 eV."]}, "run_times": {"this_property": ["Our DFT code, r²SCAN single point with density of states, 2 runs (13 atoms, 9×9×9 k-mesh, 16×16×16 k-mesh for the density of states): 1.7 to 1.8 min each on 16 vCPUs (AMD EPYC).", "Of these, the runs added for the analysis of the shells (methods run: r²SCAN) used 27 vCPU-minutes.", "Of these, the runs added for the analysis of the Fermi level (methods run: r²SCAN) used 29 vCPU-minutes.", "A calculation may also rest on runs that weren't added for it."]}}